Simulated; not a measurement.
{"formula": "Pb2Mn3O8", "space_group": "C2/m", "property": "Bader charges", "method": {"name": "r²SCAN+U+rVV10 (U = 1.7 eV on Mn), with Bader's analysis of the density", "program": "our DFT code", "known_error": "In our tests on over 100 crystals, our DFT code's and VASP's mean charges of an element differed by 0.01 e in the median, and by about 0.3 e at most, in perchlorates, where our DFT code's match a calculation with all the electrons."}, "notes": ["A Bader charge is not an oxidation state: in a salt it's usually smaller, and in an alloy it also counts how the atoms share the space.", "Our own script averages the atoms' charges, and gives any maximum of the density on a bond between two like atoms of a non-metal or metalloid to those atoms.", "The values leave out spin–orbit coupling.", "The remaining notes are on the crystal's structure and ground state.", "In our tests on oxides, the gap in r²SCAN with a U missed measured ones by 0.5 eV on average, and was about as often too wide as too narrow.", "r²SCAN+U+rVV10 can choose the wrong magnetic order, or give one to a crystal that really has none."], "structure": {"cell": {"a": 12.397, "b": 5.797, "c": 4.986, "beta": 109.56}, "sites": [["Pb", "4i", 0.3003, 0, 0.8361], ["Mn", "2a", 0, 0, 0], ["Mn", "4h", 0, 0.2537, 0.5], ["O", "4i", 0.0842, 0, 0.3987], ["O", "4i", 0.4071, 0, 0.5381], ["O", "8j", 0.0861, 0.2269, 0.89]], "relaxed_in": "r²SCAN+U+rVV10 (U = 1.7 eV on Mn)", "starting_structure": "a calculated one, made by putting other elements into a structure from the Materials Project or the Crystallography Open Database and relaxing it with the learned potential PET-OMat"}, "values": {"mean_charges_e": {"Pb": 1.44, "Mn": 2.0, "O": -1.11}, "mean_basin_volumes_Å3": {"Pb": 23.6, "Mn": 6.7, "O": 12.7}}, "ground_state": {"method": "r²SCAN+U+rVV10", "program": "our DFT code", "energy_above_hull_meV_per_atom": 0, "magnetic_order": "ferromagnetic"}, "run_times": {"this_property": ["Our DFT code, r²SCAN+U+rVV10 single point with Bader charges (13 atoms, 240 k-points, spin-polarised): 21 s on 16 vCPUs (Intel Xeon)."]}}